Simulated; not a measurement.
{"formula": "CdCrO4", "space_group": "Cmcm", "property": "refractive index and optical absorption", "method": {"name": "r²SCAN by independent particles, moved to HSE06's gap, without excitons, local fields, phonons or spin–orbit coupling", "program": "dft", "known_error": "In our tests on 54 crystals with direct gaps over 1.2 eV, it missed the refractive index measured below the gap by 3% on average, while Abbe numbers were about a quarter too high, and absorption near the edge was often only half the measured."}, "notes": ["The chromate ion also absorbs light below this gap, by an excitation within the ion, so the gap is no edge of absorption. The onsets and the Abbe number are then too high, and the index too low.", "The onsets share the error of HSE06's gap. We have no test on chromates, and in our tests on 35 oxides of other early transition metals with wide gaps, HSE06 lay 1.0 eV above the measured edge of absorption on average.", "Coordinates of k are in the reciprocal axes of the conventional cell.", "The remaining notes are on the crystal's structure and ground state.", "The gap in r²SCAN is typically 20 to 30% too narrow, by our tests."], "values": {"refractive_index_at_long_wavelengths": 2.1, "electronic_permittivity": 4.41, "refractive_index_at_589_nm": 2.19, "refractive_index_at_589_nm_by_polarisation": {"along a": 2.21, "along b": 2.18, "along c": 2.19}, "birefringence_at_long_wavelengths": 0.023, "birefringence_at_589_nm": 0.028, "abbe_number": 15, "onset_of_direct_absorption_at_1_per_μm_eV": 3.55, "onset_above_band_gap_eV": 0.02, "onset_of_direct_absorption_at_10_per_μm_eV": 4.04, "direct_absorption_at_589_nm_per_μm": 0, "efficiency_of_an_ideal_solar_cell_0.5_μm_thick_by_direct_absorption_percent": 1.0}, "structure": {"cell": {"a": 5.678, "b": 8.697, "c": 6.963}, "sites": [["Cd", "4a", 0, 0, 0], ["Cr", "4c", 0, 0.361, 0.25], ["O", "8f", 0, 0.2555, 0.0596], ["O", "8g", 0.2424, 0.4709, 0.25]], "relaxed_in": "r²SCAN", "starting_structure": "a calculated one from the Materials Project"}, "ground_state": {"method": "r²SCAN", "program": "dft", "energy_above_hull_meV_per_atom": 0, "magnetic_order": "none"}, "notes_on_the_results": {"notes": ["Every transition is moved up by 1.09 eV, which makes the least direct gap 3.54 eV, as in HSE06. That is also its band gap.", "The transition across r²SCAN's least direct gap, at the zone-boundary point k = (0, 1, 0), is weak: its Kane energy 2|p|²/m is 0.65 eV, as a mean over polarisations (0.00 along a, 2.0 along b and 0.00 along c). The first transition at that point whose mean Kane energy is 1 eV or more lies 2.28 eV higher.", "Some polarisation reaches 1 per μm at 3.54 eV, and at 3.91 eV all of them do, a spread of 0.37 eV. By axis, it is first reached at 3.70 eV along a, 3.54 eV along b and 3.91 eV along c.", "Up to 11 eV, the mean ε₂, smoothed, has peaks of 7.0 at 4.6 eV, 5.8 at 7.0 eV, 6.1 at 7.7 eV and 3.3 at 9.3 eV."]}, "run_times": {"this_property": ["HSE06 single point with band energies (12 atoms, 64 k-points, bands at 1 k-point): 21 s on 16 vCPUs (AMD EPYC).", "r²SCAN single point with independent-particle optics, 2 runs (12 atoms, 96 k-points): 8 s (1 k-point for the optics, 28 empty bands) and 2.4 min (48 empty bands) on 4 vCPUs (AMD EPYC).", "Together these used 16 vCPU-minutes."]}}